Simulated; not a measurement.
{"formula": "Sr2Pt2Ga", "space_group": "C2/c", "property": "plasma frequency and Fermi velocity", "method": {"name": "r²SCAN", "program": "The DFT code and BoltzTraP2 26.3.1", "known_error": "In our tests on 28 metals, its plasma frequencies missed the measured ones by 13% in the median and were mostly too high, most of all in the magnets Fe and FeSn, at 1.7 and 2.6 times the measured."}, "notes": ["BoltzTraP2 interpolated the bands from 4991 irreducible k-points. The sums over the Fermi surface are at 300 K, without spin–orbit coupling. The plasma frequency is Drude's, unscreened. All electrons are taken to have one mean free path λ, which isn't calculated. Correlations that make electrons heavier are left out."], "values": {"plasma_frequency_eV": 2.15, "rms_fermi_velocity_1e5_m_per_s": 4.14, "resistivity_times_mean_free_path_1e-16_ohm_m2": 51.4, "lowest_plasma_frequency_eV": 1.66, "highest_plasma_frequency_eV": 2.76, "resistivity_times_mean_free_path_along_best_axis_1e-16_ohm_m2": 34.5, "resistivity_times_mean_free_path_along_worst_axis_1e-16_ohm_m2": 74.4}, "structure": {"cell": {"a": 10.024, "b": 5.977, "c": 8.005, "beta": 101.7}, "sites": [["Sr", "8f", 0.1497, 0.1331, 0.1482], ["Pt", "8f", 0.129, 0.3681, 0.5032], ["Ga", "4e", 0, 0.6137, 0.25]], "relaxed_in": "r²SCAN", "starting_structure": "a calculated one, made by putting other elements into a structure from the Materials Project or the Crystallography Open Database and relaxing it with the learned potential PET-OMat"}, "ground_state": {"method": "r²SCAN", "program": "dft", "energy_above_hull_meV_per_atom": 0, "magnetic_order": "none"}, "notes_on_the_results": {"notes": ["The plasma frequency is 2.76 eV at 17° from c, 1.85 at 17° from the normal to the bc plane and 1.66 along b, with a root mean square of 2.15. On their own k-mesh, these sums have 0.24 states per eV and atom at the Fermi level.", "The resistivity times λ is 34.5 × 10⁻¹⁶ Ω m² at 22° from c, 62.7 at 10° from [101] and 74.4 along b, with a harmonic mean of 51.4."]}, "run_times": {"this_property": ["r²SCAN single point with band energies, 13 runs (10 atoms, 196 k-points): from 12 s (bands at 88 k-points) to 67 s (bands at 1,248 k-points) on 16 vCPUs, summing to 7.3 min.", "BoltzTraP2, band interpolation and Boltzmann transport, 4 runs (10 atoms): from 3 s (5 bands, 88 irreducible k-points) to 15 s (6 bands, 1,783 irreducible k-points) on 4 vCPUs, summing to 25 s.", "BoltzTraP2, band interpolation and Boltzmann transport (10 atoms, 6 bands, 4,991 irreducible k-points): 68 s on 32 vCPUs (Intel Xeon).", "Together these used 2.6 vCPU-hours."]}}